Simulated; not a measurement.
{"step": "SiHN(CH3)2* → N(CH3)2* + SiH*", "face": "Mo₃Si(110)", "about": "Part of a network of reactions for the thermal atomic layer deposition of Mo3Si on itself. The slab was cut from the crystal at rev-vdW-DF2's lattice (a = 4.891 Å), and is 6.7 Å thick, with its lowest 44% of atoms held and Si outermost. In rev-vdW-DF2 it had the lowest surface energy of 15 endings of 5 low-index faces that aren't polar, each in its smallest cell, at chemical potentials midway between those of the film's equilibria with its two neighbouring solids. In rev-vdW-DF2's tests of this slab with Cl, CO and an adatom, a finer k-mesh than the energies' moved an energy of adsorption by up to 0.008 eV (0.5%), a wider cell (where the site was the same) by 0.005 eV (0.3%), and more held layers by 0.05 eV (3.1%), where the percentages are of those energies' mean size.", "method": "Plane-wave PAW DFT in our DFT code. rev-vdW-DF2 made the structures and vibrations, from starts that learned potentials proposed, and r²SCAN+rVV10, optB88-vdW and RPBE are single points on those structures. optB88-vdW is close kin to rev-vdW-DF2, so their agreement shows little, and RPBE has no dispersion, so it binds large fragments too weakly. A star marks what is adsorbed. Each fragment is alone in its cell on a clean face, where a film that grows is crowded and rough. Energies are electronic, with no zero-point energy unless they say so. The slab is Mo48Si24, with its lowest 32 atoms held, in a cell of 1.35 nm² by 25 Å, with a dipole correction. Its k-mesh is 2×2 shifted for structures and 3×3 shifted for energies, which are extrapolated from a Gaussian smearing of 0.2 eV. Each energy had a search for lower electronic states. rev-vdW-DF2's also tested for a magnet, and the other methods have spin only where it found one. Wavenumbers are with the slab held still, so by the reduced mass the stretch of a bond to one of its atoms is too low, by up to about half where that atom is much the lighter. Reactants and products are each at their lowest found, and apart, from runs that aren't among those timed here. Atoms count as bonded within 1.22 times the sum of their covalent radii plus 0.1 Å, and hollows of different stacking aren't told apart.", "search": "The learned potential PET-MAD began 18 scans and 40 guesses with the bonds half made, and refined the lowest, which it also tried at 24 other places. Another learned potential climbed from 32 copies of the lowest tops. DFT tried 2 of the lowest paths, and a lower one may exist. Moves between sites and conformers are taken to be faster than the step. One calculator jumped between all these structures, which is the likely cause of any warning on its trajectory's energy.", "known_errors": ["Against 15 barriers of small molecules on Ru, Rh, Ir and NiAl, derived from measurements (three are those of functionals that match molecular beams, one of them RPBE), the mean absolute error was 0.41 eV (46% of the mean size) in rev-vdW-DF2, 0.50 (55%) in r²SCAN+rVV10, 0.35 (39%) in optB88-vdW and 0.16 (18%) in RPBE. On average rev-vdW-DF2 put the 7 from the gas 0.56 eV (77%) too low, the 5 splittings on the surface 0.29 eV (31%) too low and the 3 recombinations 0.28 eV (22%) too high. In rev-vdW-DF2, 29 differences between them of over 0.2 eV (0.87 on average) were 58% off, and 86% had the right sign. So rev-vdW-DF2 missed our pass mark (0.2 eV and 25%, with differences under 50% off and 85% right in sign). RPBE met it. Trends between faces are barely tested. No measured case had a halogen, a precursor or a large ligand, or was on Mo or a silicide.", "A random 162 steps were searched again on PET-MAD alone, about three times as hard and from another seed. In rev-vdW-DF2 its top was over 0.1 eV lower (about 14% of a typical barrier) in 24, and that much higher in 11. Only 10 of the lower ones were converged saddles that lead to the products, and those were at most 0.5 eV lower.", "As a test of the program alone, VASP made r²SCAN+rVV10 single points on the same structures for 1099 steps of smaller fragments without spin. Its barriers differed from our DFT code's by a mean 0.004 eV (0.6% of their mean size), and by at most 0.03."], "outcome": "The top is a saddle that was converged on DFT's forces, with a negative curvature along its mode. DFT relaxations from its two sides gave the structures before and after it. Those could stop at 0.05 eV/Å, so either may be a shelf and no true minimum.", "top_above_the_reactants_eV": {"rev-vdW-DF2": 0.55, "r²SCAN+rVV10": 0.5, "optB88-vdW": 0.66, "RPBE": 0.43, "range": "0.23 eV, 43% of their mean size (0.16 eV without RPBE)"}, "reaction_energy_eV": {"rev-vdW-DF2": 0.16, "r²SCAN+rVV10": 0.14, "optB88-vdW": 0.22, "RPBE": 0.14, "range": "0.08 eV, 48% of their mean size (0.08 eV without RPBE)", "signs": "agree"}, "rates": {"about": "By transition-state theory, at kT/h over the highest in free energy of the top and the two sides, with no tunnelling, diffusion or count of equivalent paths. Where two fragments meet, a constant is per site, and is to be multiplied by both coverages. The adsorbate's atoms vibrate harmonically on a rigid slab, with imaginary modes and those under 50 cm⁻¹ raised to that, which understates the entropy of what is loosely bound.", "°C": [200, 300, 400], "forward": {"rev-vdW-DF2_zero_point_change_to_the_top_eV": -0.07, "rev-vdW-DF2_prefactor_over_the_top_at_300_°C_per_s": "6.4e+13", "log10_rate_constant_per_s": {"rev-vdW-DF2": [8.6, 9.6, 10.3], "r²SCAN+rVV10": [9.1, 10.0, 10.6], "optB88-vdW": [7.4, 8.6, 9.4], "RPBE": [9.8, 10.6, 11.1], "range": [2.4, 2.0, 1.7], "range_without_RPBE": [1.7, 1.4, 1.2]}}, "backward": {"rev-vdW-DF2_zero_point_change_to_the_top_eV": -0.03, "rev-vdW-DF2_prefactor_over_the_top_at_300_°C_per_s": "2.8e+13", "log10_rate_constant_per_s": {"rev-vdW-DF2": [9.6, 10.3, 10.8], "r²SCAN+rVV10": [9.8, 10.5, 11.0], "optB88-vdW": [9.0, 9.8, 10.4], "RPBE": [10.6, 11.1, 11.5], "range": [1.6, 1.3, 1.1], "range_without_RPBE": [0.8, 0.7, 0.6]}}}, "in_rev-vdW-DF2": {"apart": {"SiHN(CH3)2*": "N to 1 Mo; Si to 2 Mo and 1 Si", "N(CH3)2*": "N to 1 Mo and 1 Si", "SiH*": "Si to 2 Mo and 2 Si"}, "along_the_path": {"before": {"eV_against_the_top_on_the_structures_mesh": -0.4, "parting_N5–Si10_Å": 1.93, "bonded": "N to 1 Si; Si to 3 Mo and 2 Si"}, "top": {"eV_against_the_top_on_the_structures_mesh": 0.0, "parting_N5–Si10_Å": 2.8, "bonded": "N to 1 Si; Si to 3 Mo and 3 Si"}, "after": {"eV_against_the_top_on_the_structures_mesh": -0.27, "parting_N5–Si10_Å": 4.07, "bonded": "N to 1 Mo and 1 Si; Si to 3 Mo and 2 Si"}}, "at_the_top": {"bonds_to_the_slab_Å": {"N5–Si(s)": [1.78], "Si10–Mo(s)": [2.44, 2.65, 2.67], "Si10–Si(s)": [2.54, 2.8, 2.83]}, "own_bonds_Å": {"C1–N5": 1.45, "N5–C6": 1.46, "Si10–H11": 1.5}, "bader_charge_e": -0.75, "bader_charges_e": {"C1": 0.34, "N5": -1.4, "C6": 0.33, "Si10": 0.56}, "work_function_eV": {"clean": 4.7, "with_it": 4.31}, "d_band_centre_of_the_bonded_atoms_when_clean_eV": -0.36, "largest_move_of_a_slab_atom_Å": 0.19, "wavenumbers_cm-1": "119i 66 77 101 123 190 214 250 272 284 324 448 501 554 934 1039 1068 1111 1148 1230 1383 1405 1415 1429 1433 1453 2087 2870 2878 2922 2930 2987 2998", "structure_Å": "C1 0.00 0.00 2.53; H2 -0.36 -0.73 1.79; H3 0.97 -0.36 2.93; H4 -0.72 0.04 3.37; N5 0.12 1.31 1.92; C6 0.48 2.34 2.89; H7 -0.27 2.39 3.70; H8 0.53 3.33 2.40; H9 1.47 2.14 3.35; Si10 -2.32 2.04 0.76; H11 -2.72 1.75 2.18; Si(s) 0.41 1.59 0.18; Mo(s) -1.61 0.83 -1.49; Mo(s) -3.67 2.25 -1.54; Mo(s) -1.14 3.66 -0.63; Si(s) -3.57 4.43 0.03; Si(s) -3.69 0.03 0.03"}}, "run_times": ["a search for a fragment's poses with the learned potential PET-MAD (83 atoms): 423 s on 16 vCPUs (AMD EPYC).", "a search for a step's saddles with the learned potential PET-MAD (83 atoms): 1,129 s on 16 vCPUs (Intel Xeon).", "rev-vdW-DF2 search for a saddle and its ends in our DFT code, with the learned potential PET-MAD choosing the steps (83 atoms): 763 s on 16 vCPUs (Intel Xeon).", "rev-vdW-DF2 relaxation of a slab in our DFT code (72 atoms): 31 s on 16 vCPUs (AMD EPYC).", "rev-vdW-DF2 single point on a slab in our DFT code, with a search for lower electronic states, 3 runs (72 to 83 atoms): 15 to 415 s each on 16 vCPUs (AMD EPYC, Intel Xeon).", "r²SCAN+rVV10 single point on a slab in our DFT code, with a search for lower electronic states, 2 runs (72 to 83 atoms): 108 to 542 s each on 16 vCPUs (AMD EPYC, Intel Xeon).", "optB88-vdW single point on a slab in our DFT code, with a search for lower electronic states, 2 runs (72 to 83 atoms): 43 to 197 s each on 16 vCPUs (AMD EPYC, Intel Xeon).", "RPBE single point on a slab in our DFT code, with a search for lower electronic states, 2 runs (72 to 83 atoms): 35 to 63 s each on 16 vCPUs (AMD EPYC, Intel Xeon).", "searches for saddles and their ends with a learned potential, and not DFT (83 atoms): 36 s on one shared H100.", "rev-vdW-DF2 force constants of an adsorbate by finite differences in our DFT code, 2 runs (83 atoms): 604 to 1,853 s each on 16 vCPUs (AMD EPYC, Intel Xeon)."]}